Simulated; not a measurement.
{"formula": "AgIn4GaSe8", "space_group": "P-42m", "property": "spin–orbit splittings at the band edges", "method": {"name": "r²SCAN with spin–orbit coupling", "program": "dft", "known_error": "In our tests on 11 semiconductors with no atom heavier than tellurium, r²SCAN's split-off energies were typically 5% under the measured ones (in Carrier and Wei, arXiv:cond-mat/0403409), while its gaps are usually too narrow, and its spin splittings have had only one test against measurement (Sakano et al., arXiv:1205.3005)."}, "notes": ["The bands, and so the gap, were made self-consistent with spin–orbit coupling, with no atom moved.", "The remaining notes are on the crystal's structure and ground state.", "r²SCAN+rVV10 puts Cu's and Ag's filled d levels too high, so such a compound's gap is typically 0.6 to 1.1 eV too narrow, and can close."], "caution": "Some of these results are doubtful; see the notes after them.", "values": {"r²SCAN_gap_without_the_coupling_eV": 0.77, "r²SCAN_gap_with_the_coupling_eV": 0.77, "valence_top_at": "A", "conduction_bottom_at": "Γ", "valence_spin_splitting_meV": 0, "valence_spin_splitting_coefficient_α_eV_Å": "under 0.05", "conduction_spin_splitting_meV": 0, "conduction_spin_splitting_coefficient_α_eV_Å": 0.06}, "structure": {"cell": {"a": 5.795, "c": 11.533}, "sites": [["Ag", "1a", 0, 0, 0], ["In", "4m", 0, 0.5, 0.2522], ["Ga", "1b", 0.5, 0.5, 0.5], ["Se", "4n", 0.2401, 0.2401, 0.3986], ["Se", "4n", 0.2731, 0.2731, 0.8795]], "relaxed_in": "r²SCAN+rVV10", "starting_structure": "a calculated one, made by putting other elements into a structure from the Materials Project or the Crystallography Open Database and relaxing it with the learned potential PET-OMat"}, "ground_state": {"method": "r²SCAN+rVV10", "program": "dft", "energy_above_hull_meV_per_atom": 11, "magnetic_order": "none"}, "notes_on_the_results": {"notes": ["r²SCAN's gap with the coupling, 0.77 eV, is well under HSE06's with spin–orbit coupling, 1.29, which can make the spin splittings many times too large.", "Without the coupling, neither edge is a threefold level that lies clear of the other bands, so no split-off energy is given.", "Spins at the valence edge: the band's two branches lie within 1 meV of each other. Near A they have no splitting that is linear in k, or one with a coefficient under 0.05 eV Å. The fit gives about 0.024, which is too small to be resolved here.", "Spins at the conduction edge: the band's two branches lie within 1 meV of each other. Near Γ they part by 2αk, with a linear coefficient α of 0.06 eV Å across [0 0 1] and next to nothing along it. The spins turn the opposite way to k as k goes round the point, in Dresselhaus's pattern. Their component along any one axis makes up at most 50% of their squared length, with each direction of k weighted by its splitting squared. Rashba's pattern makes up 0% of the spins' squared length, with the same weights."]}, "run_times": {"this_property": ["r²SCAN single point, 2 runs (14 atoms): 18 s (32 k-points) and 29 s (100 k-points) on 4 vCPUs (AMD EPYC).", "r²SCAN single point with band energies (14 atoms, 64 k-points, bands at 59 k-points): 19 s on 16 vCPUs (AMD EPYC).", "r²SCAN single point with band energies (14 atoms, 64 k-points, bands at 14 k-points): 38 s on 4 vCPUs (AMD EPYC).", "r²SCAN+SOC single point with band energies (14 atoms, 75 k-points, with a search for the band edges over many further k-points): 93 s on 16 vCPUs (AMD EPYC).", "Together these used 36 vCPU-minutes."]}}